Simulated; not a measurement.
{"formula": "K4SiO4", "space_group": "P2_1/c", "property": "Seebeck coefficient against doping and temperature", "of": {"carriers": "electrons"}, "method": {"name": "Boltzmann equation at a constant relaxation time, on HSE06's bands with spin–orbit coupling, as our own script fitted them to its levels and r²SCAN's", "program": "The DFT code and BoltzTraP2 26.3.1", "known_error": "In our only tests with gaps over 1 eV in r²SCAN, on three oxides and TiCoSb, whose gaps reach 2.2 eV, it fell short of all 14 measured coefficients, typically by a third. Our checks add no k-points between the lines that a note describes, so a value can occasionally be off by several times what they show, above all where many bands cross near an edge, as in a supercell."}, "notes": ["Each mass is that of one parabolic band with as many electrons and the same conductivity or Seebeck coefficient.", "The values without an axis are for grains of all orientations side by side. In so low a symmetry the axes are the conductivity's principal ones, which are found anew at each doping and temperature.", "While one sign of carrier conducts, the coefficient depends on how the relaxation time changes with energy, and not on its length. The second set of values has scattering in proportion to the density of states, which in doped crystals missed measurements by more, nearly always falling short, and sometimes had the wrong sign.", "The highest power factor is sought among the dopings of 10¹⁷ to 10²¹ per cm³ that give the coefficient the carriers' own sign, and leave the Fermi level within 0.5 eV of the gap.", "Doping only moves the Fermi level in the static crystal's bands, which is crude at 10²¹ per cm³. Phonon drag and polarons are left out, and whether the crystal can be so doped or so heated isn't calculated.", "The remaining notes are on the crystal's structure and ground state.", "The gap in r²SCAN is typically 20 to 30% too narrow, by our tests."], "caution": "Some of these results are doubtful; see the notes after them.", "structure": {"cell": {"a": 10.34, "b": 6.404, "c": 10.288, "beta": 112.56}, "sites": [["K", "4e", 0.065, 0.0894, 0.2008], ["K", "4e", 0.1582, 0.6112, 0.0801], ["K", "4e", 0.3699, 0.6701, 0.8894], ["K", "4e", 0.4251, 0.1885, 0.7947], ["Si", "4e", 0.2406, 0.131, 0.9885], ["O", "4e", 0.0887, 0.2325, 0.9709], ["O", "4e", 0.219, 0.4995, 0.3434], ["O", "4e", 0.3028, 0.5244, 0.6281], ["O", "4e", 0.3538, 0.1755, 0.5104]], "relaxed_in": "r²SCAN", "starting_structure": "a measured one from the Crystallography Open Database"}, "values": {"net_doping_per_cm3": [1e+18, 1e+19, 1e+20, 1e+21], "seebeck_coefficient_microvolt_per_K": {"300 K": [-402, -211, -68, null], "600 K": [-492, -297, -124, null], "900 K": [-546, -349, -164, null]}, "seebeck_coefficient_with_scattering_by_density_of_states_microvolt_per_K": {"300 K": [-357, -170, -44, null], "600 K": [-445, -251, -88, null], "900 K": [-497, -301, -122, null]}, "seebeck_coefficient_by_axis_microvolt_per_K": {"best conducting": {"300 K": [-402, -211, -68, null], "600 K": [-492, -297, -123, null], "900 K": [-545, -348, -163, null]}, "second": {"300 K": [-402, -212, -68, null], "600 K": [-493, -298, -124, null], "900 K": [-546, -349, -165, null]}, "third": {"300 K": [-401, -210, -68, null], "600 K": [-492, -296, -124, null], "900 K": [-546, -349, -165, null]}}, "conductivity_over_relaxation_time_1e18_per_ohm_m_s": {"300 K": [0.056, 0.56, 5.4, null], "600 K": [0.055, 0.55, 5.3, null], "900 K": [0.053, 0.53, 5.2, null]}, "conductivity_over_relaxation_time_by_axis_1e18_per_ohm_m_s": {"best conducting": {"300 K": [0.058, 0.57, 5.5, null], "600 K": [0.056, 0.56, 5.4, null], "900 K": [0.054, 0.54, 5.3, null]}, "second": {"300 K": [0.057, 0.56, 5.5, null], "600 K": [0.055, 0.55, 5.4, null], "900 K": [0.054, 0.54, 5.3, null]}, "third": {"300 K": [0.055, 0.55, 5.2, null], "600 K": [0.053, 0.53, 5.1, null], "900 K": [0.052, 0.52, 5.0, null]}}, "fermi_level_above_the_conduction_band_bottom_eV": {"300 K": [-0.05, 0.01, 0.15, null], "600 K": [-0.17, -0.04, 0.14, null], "900 K": [-0.3, -0.12, 0.11, null]}, "conductivity_mass_in_electron_masses": {"300 K": [0.5, 0.5, 0.52, null], "600 K": [0.51, 0.52, 0.53, null], "900 K": [0.53, 0.53, 0.54, null]}, "seebeck_mass_in_electron_masses": {"300 K": [0.49, 0.49, 0.5, null], "600 K": [0.5, 0.5, 0.5, null], "900 K": [0.5, 0.5, 0.5, null]}, "highest_power_factor_over_relaxation_time_1e10_W_per_m_K2_s": {"300 K": 2.9, "600 K": 8.1, "900 K": 14}, "doping_at_that_power_factor_per_cm3": {"300 K": 3e+19, "600 K": 9e+19, "900 K": 1e+20}, "seebeck_coefficient_at_that_power_factor_microvolt_per_K": {"300 K": -131, "600 K": -133, "900 K": -140}, "gap_of_these_bands_eV": 4.65}, "ground_state": {"method": "r²SCAN", "program": "dft", "energy_above_hull_meV_per_atom": 0, "magnetic_order": "none"}, "notes_on_the_results": {"notes": ["The bands are r²SCAN's, corrected by a fit to HSE06's own levels at 34 k-points. Near the edges the fit misses a point that is left out of it by about 2 meV, on average.", "The bands have a gap of 4.65 eV, against a gap of 3.67 eV in r²SCAN with spin–orbit coupling.", "Within 0.3 eV of their bottom, the conduction bands have minima at Γ (one valley).", "The sums count the calculated bands' states within 1.2 eV of the band edges, with BoltzTraP2's limit on the Fermi function's argument (fd._FD_XMAX) set to 60. For the second set, our script finds the mean squared velocity at each energy in bins of 0.005 meV, on up to eight randomly shifted k-meshes.", "BoltzTraP2 interpolated the bands from 237 k-points that symmetry leaves distinct, and misses further points near the edges by about 1 meV. The crystal's lattice planes lie up to 9.5 Å apart, so each k-point near a band edge was put on a line of 16 across the zone, at right angles to those planes. As a check, the sums were repeated with lines of half as many, and with a Fourier series that is smoother from one line to the next, each time with other random shifts. That changes the given tables of Seebeck coefficients and conductivities by 1% or less, with a coefficient's size taken as at least 86 μV/K and at most 500.", "A null Seebeck coefficient at one doping is where the Fermi level would lie over 0.5 eV beyond the gap, which wasn't calculated."]}, "run_times": {"this_property": ["r²SCAN+SOC single point with band energies, 5 runs (36 atoms, 18 k-points): from 29 s (bands at 4 k-points) to 80 s (bands at 26 k-points) on 16 vCPUs (Intel Xeon), summing to 4.9 min.", "Gaussian-process model of a hybrid's correction to the bands, 3 runs: 1 s each on 4 vCPUs (Intel Xeon), summing to 3 s.", "HSE06+SOC single point with band energies, 5 runs (36 atoms, 9 k-points, bands at 6 k-points, light settings): 1.8 to 2.9 min each on 32 vCPUs (Intel Xeon), summing to 12 min.", "r²SCAN+SOC single point with band energies, 3 runs (36 atoms, 18 k-points): from 1.9 min (bands at 60 k-points) to 3.4 min (bands at 61 k-points) on 16 vCPUs (Intel Xeon), summing to 8.2 min.", "BoltzTraP2, band interpolation and Boltzmann transport, 3 runs (36 atoms, 24 bands): from 24 s (237 irreducible k-points) to 28 s (141 irreducible k-points) on 4 vCPUs (AMD EPYC), summing to 77 s.", "BoltzTraP2, band interpolation and search for valleys (36 atoms, 24 bands, 61 irreducible k-points): 4 s on 4 vCPUs (AMD EPYC).", "Together these used 9.8 vCPU-hours."]}}